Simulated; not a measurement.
{"property": "formation energy and charge levels of a defect in a 2D semiconductor or insulator", "host": "monolayer MoTe₂ (2H)", "formula": "MoTe2", "defect": "Y on a site of Mo beside O on a site of Te", "symbol": "Y_Mo–O_Te", "series": ["Atoms on a site of Mo, beside O on a site of Te, in monolayer MoTe₂, with what is put in changing", "Monolayers with Y on the site of a cation beside O on the site of an anion, with the host changing"], "method": "Plane-wave PAW DFT in our DFT code, on a free-standing monolayer that repeats only in its plane, with no symmetry and no vibrations. r²SCAN+rVV10 made 67 rough relaxations in a cell of 36 sites at one k-point, from different sites, remade bonds, random moves and net spins, and from the lowest neutral shapes among 120 relaxations in a learned potential. The search had no starts from the learned potential PET-MAD. In 3,051 other cases its starts gave a neutral form over 0.1 eV (4% of a typical gap) below the other first starts' in 1.0%, and such a form of another defect in 2.4%. That test covered only neutral states. r²SCAN+rVV10 relaxed the lowest few at each charge in the main cell of 108 sites at Γ, and HSE06, which has no dispersion here, relaxed the lowest few of those, and each charge's shape at the next. r²SCAN+rVV10 also tried HSE06's lowest. rev-vdW-DF2 relaxed only r²SCAN+rVV10's lowest, or failing that HSE06's. Each of these three functionals has its own lattice, which is held. Forces were brought under 0.025 eV/Å. The charges from −2 to +2 were tried. The screened hybrid is a single point on HSE06's structure. It is r²SCAN with a share of exact exchange that follows the sheet's calculated screening, from 5% at short range to 100% at long range. Spin–orbit coupling is only in the values that name it, which are single points with any moment along the normal. Each listed charge's lowest state in the main cell was tested by our DFT code's search for lower electronic states. A charged cell is corrected to a lone defect by our own form of the dielectric-slab correction (after Komsa and others, Phys. Rev. X 4, 031044), with r²SCAN+rVV10's static polarisabilities and the far atoms' potentials.", "lab_check_and_known_error": "This kind missed its lab check for levels, sites and ionisation energies, and passed it for the type of doping. The levels were measured by tunnelling in Mo and W dichalcogenides on substrates, while these sheets are free, and are themselves uncertain by 0.1 to 0.35 eV. With spin–orbit shifts added, HSE06's one-electron levels missed 21 measured depths by 0.30 eV on average (14% of the gap, against a mark of 10%), mostly by being shallower, and ordered 87% of clearly different pairs rightly. Its charge transition levels missed 12 by 0.29 eV (15%), the screened hybrid's by 0.27 (14%), and both ordered only 55% rightly. HSE06 had the measured type of doping in 24 of 26 cases, and the site, shape or spin in 10 of 14, some of them measured on thicker crystals, and two hosts' ionisation energies missed by 3% on average. Before doubtful measurements were set aside those were 25 of 29, 10 of 15 and, for three hosts, 6%. No formation energy was checked against a measurement. In r²SCAN+rVV10, and mostly in Mo and W dichalcogenides, a cell about twice as large moved formation energies and levels by 0.02 eV on average (under 1% of the mean energy or gap), though a shallow carrier's can move by 0.2. In that functional VASP repeated 49 formation energies to 0.02 eV on average (0.7% of their mean size), and 99 levels to under 0.01 eV (0.3% of the gap). In 59 cases from across this kind, a search with three times the starts found an HSE06 state that was over 0.1 eV lower (4% of a typical gap) at 10 of 195 charges, by up to 0.85 eV, though at none in a Mo or W dichalcogenide.", "definitions": "A defect counts as named while its guests stay near their sites and no other atom leaves its own by most of a bond. Other defects of the same atoms, such as swaps, weren't searched in full. Charge transition levels are thermodynamic, between the lowest shapes and spins found at each charge, and include the weakly screened energy of charging a sheet in vacuum. Of the band gaps, only the screened hybrid's and G₀W₀'s have that energy too, so a level just beyond another method's edge (a negative depth) can be inside a free sheet's gap. The screened hybrid's depths can be a few tenths of an eV too large, as its gap is mostly wider than G₀W₀'s and lacks spin–orbit coupling. A substrate or a dielectric would narrow the gap, and make donors and acceptors shallower. A carrier spreads over the cell if its mean weight on the outer half of the atoms is over 60% of that on all. A charge that is only such a carrier isn't counted, and a method that doesn't hold a charge has no value for its levels. A defect that is positive at mid-gap acts as a donor, and one that is negative as an acceptor, while a neutral one may still be a deep trap. There two charges are given where a level lies within 0.1 eV, and a neutral defect's spread carrier counts as given up. The screening length is 2π times the in-plane polarisability. One-electron levels are Kohn–Sham eigenvalues above that method's valence band, aligned by the far atoms with no charge correction. They're among the ten bands on either side of the last filled one, less those that spread over the cell. Without spin or spin–orbit coupling each holds two electrons. HSE06's solid reservoirs have r²SCAN+rVV10's cells, which are scaled to its own minimum unless they hold layers, chains or molecules. In a limit that is rich in one of the host's elements, the monolayer sets the other's, and no further compound is considered. A method in which the monolayer is unstable against its elements has no such limits. Heights count from the bent sheet, and nearest atoms are in Å from the defect's middle, with z along the normal. Moments are Hirshfeld's. A small v is a vacancy.", "notes": ["Y_Mo–O_Te(+1) has another spin within 0.05 eV in HSE06, so its spin is undecided.", "Y_Mo–O_Te(0) has another spin within 0.05 eV in HSE06, so its spin is undecided.", "Y_Mo–O_Te(0) has opposed moments in HSE06, which favours them, so it may be a broken-symmetry stand-in for the true spin state. Its largest moment is 0.6 μB there, and 0.5 in r²SCAN+rVV10.", "Y_Mo–O_Te(-1) has another spin within 0.05 eV in HSE06, so its spin is undecided.", "Y_Mo–O_Te(-1) has opposed moments in HSE06, which favours them, so it may be a broken-symmetry stand-in for the true spin state. Its largest moment is 0.7 μB there, and 0.5 in r²SCAN+rVV10.", "Y_Mo–O_Te(-2) has opposed moments in HSE06, which favours them, so it may be a broken-symmetry stand-in for the true spin state. Its largest moment is 0.7 μB there, and 0.4 in r²SCAN+rVV10.", "In HSE06 the level to the charge +2 lies well inside the valence band, and isn't listed.", "In the screened hybrid the charge +1 is stable over less than 0.15 eV, which is within the method's error."], "host_values": {"lattice_constants_Å": {"HSE06": [3.512], "r²SCAN+rVV10": [3.54], "rev-vdW-DF2": [3.538]}, "bonds_in_HSE06_Å": {"Mo–Te": [2.7]}, "band_gap_eV": {"HSE06": 1.57, "screened hybrid": 1.9, "r²SCAN+rVV10": 1.17, "rev-vdW-DF2": 1.11, "r²SCAN+rVV10 with spin–orbit coupling": 1.04, "G₀W₀ from r²SCAN, on HSE06's structure": 1.67}, "valence_band_from_the_vacuum_eV": {"HSE06": -5.22, "screened hybrid": -5.4, "r²SCAN+rVV10": -5.08, "rev-vdW-DF2": -5.08, "r²SCAN+rVV10 with spin–orbit coupling": -4.95}, "static_screening_length_in_r²SCAN+rVV10_Å": 67.6, "carriers_trapped_by_the_perfect_sheet": {"about": "In the same cells and methods, the sheet with no defect was searched for a pair of holes or of electrons that traps itself, from joined atoms and broken bonds, and in HSE06 for a single carrier, from a few distortions. A positive depth means that they are lower trapped than in the band, and a negative one that the state is metastable. No barrier to trapping was calculated, and none of this was checked against a measurement.", "states": [{"carriers": "an electron", "structure_in_HSE06": "No bond is made or broken. The largest moment is 0.78 μB, on Mo.", "transition": "(0/-1)", "below_the_conduction_band_eV": {"HSE06": -0.06, "screened hybrid": 0.02}}, {"carriers": "two electrons", "structure_in_HSE06": "No bond is made or broken. The largest moment is 0.80 μB, on Mo.", "transition": "(0/-2)", "below_the_conduction_band_eV": {"HSE06": -0.33, "screened hybrid": -0.24}}]}, "formation_energy_eV_per_formula_unit": {"HSE06": -1.0, "r²SCAN+rVV10": -0.66, "rev-vdW-DF2": -0.53}}, "formation_energy_when_neutral_eV": {"from hcp Y, O₂ gas, bcc Mo and solid Te (P3_121)": {"HSE06": -2.88, "r²SCAN+rVV10": -3.49, "rev-vdW-DF2": -3.21}, "on the two limits": "They are lower bounds, since a guest's own compounds with the host's elements may form first, which can raise them by several eV.", "Mo-rich, with Y from hcp Y and O from O₂ gas": {"HSE06": -3.38, "r²SCAN+rVV10": -3.83, "rev-vdW-DF2": -3.47}, "Te-rich, with Y from hcp Y and O from O₂ gas": {"HSE06": -3.88, "r²SCAN+rVV10": -4.16, "rev-vdW-DF2": -3.74}}, "energy_to_part_it_into_its_two_neutral_defects_eV": {"HSE06": 0.91, "r²SCAN+rVV10": 0.87, "rev-vdW-DF2": 0.86}, "charge_with_the_Fermi_level_at_mid_gap": {"HSE06": "0 or -1", "screened hybrid": "0 or -1", "r²SCAN+rVV10": "0 or -1", "rev-vdW-DF2": "-1"}, "charges_stable_within_the_gap": {"HSE06": [0, -1, -2], "screened hybrid": [1, 0, -1, -2]}, "charge_transition_levels": [{"transition": "(+1/0)", "from_the_vacuum_eV": {"HSE06": -5.32, "screened hybrid": -5.29, "r²SCAN+rVV10": -5.28, "rev-vdW-DF2": -5.24}, "above_the_valence_band_eV": {"HSE06": -0.11, "screened hybrid": 0.11, "r²SCAN+rVV10": -0.2, "rev-vdW-DF2": -0.16}, "below_the_conduction_band_eV": {"HSE06": 1.68, "screened hybrid": 1.79, "r²SCAN+rVV10": 1.38, "rev-vdW-DF2": 1.27}}, {"transition": "(0/-1)", "from_the_vacuum_eV": {"HSE06": -4.48, "screened hybrid": -4.47, "r²SCAN+rVV10": -4.52, "rev-vdW-DF2": -4.64, "r²SCAN+rVV10 with spin–orbit coupling": -4.5}, "above_the_valence_band_eV": {"HSE06": 0.74, "screened hybrid": 0.93, "r²SCAN+rVV10": 0.55, "rev-vdW-DF2": 0.44, "r²SCAN+rVV10 with spin–orbit coupling": 0.45}, "below_the_conduction_band_eV": {"HSE06": 0.83, "screened hybrid": 0.97, "r²SCAN+rVV10": 0.62, "rev-vdW-DF2": 0.66, "r²SCAN+rVV10 with spin–orbit coupling": 0.59}}, {"transition": "(-1/-2)", "from_the_vacuum_eV": {"HSE06": -3.81, "screened hybrid": -3.77, "r²SCAN+rVV10": -3.81, "rev-vdW-DF2": -3.89, "r²SCAN+rVV10 with spin–orbit coupling": -3.79}, "above_the_valence_band_eV": {"HSE06": 1.4, "screened hybrid": 1.63, "r²SCAN+rVV10": 1.27, "rev-vdW-DF2": 1.19, "r²SCAN+rVV10 with spin–orbit coupling": 1.16}, "below_the_conduction_band_eV": {"HSE06": 0.17, "screened hybrid": 0.28, "r²SCAN+rVV10": -0.09, "rev-vdW-DF2": -0.09, "r²SCAN+rVV10 with spin–orbit coupling": -0.12}}], "agreement_of_the_methods": "HSE06, r²SCAN+rVV10 and rev-vdW-DF2 agree on the sign of the formation energy from the elements, and span 0.61 eV, or 17% of the largest. HSE06, screened hybrid, r²SCAN+rVV10 and rev-vdW-DF2 agree on its charge at mid-gap, though a level lies close to there. From the vacuum, the 4 functionals' (+1/0) levels span 0.08 eV, or 5% of HSE06's gap. From the vacuum, the 4 functionals' (0/-1) levels span 0.17 eV, or 11% of HSE06's gap. From the vacuum, the 4 functionals' (-1/-2) levels span 0.12 eV, or 8% of HSE06's gap.", "states": [{"charge": 1, "method": "HSE06", "net_spin_μB": 2, "structure": "One Y lies 0.21 Å along the normal and 0.33 Å sideways from a site of Mo, with 1 O at 2.15 Å, 5 Te at 2.98 (×2), 3.04 (×2) and 3.06 Å and 6 Mo at 3.31 (×2), 3.66 (×2) and 3.96 (×2) Å. One O lies 0.92 Å inwards and 0.36 Å sideways from a site of Te, with 2 Mo at 2.03 Å and 1 Y at 2.15 Å. The two sites are 2.71 Å apart. The Y and the O are 2.15 Å apart.", "largest_moments_μB": ["Mo 0.59", "Mo 0.59", "Mo 0.45", "Mo 0.45", "Y 0.10", "Mo -0.09", "Mo -0.09"], "Bader_charges_e": ["Y +1.79", "O -1.21"], "one_electron_levels_in_the_gap_eV": {"HSE06": ["0.51: up, empty, 65% on Mo, 30% on Te", "0.96: up, empty, 74% on Mo, 25% on Te", "1.43: up, empty, 57% on Mo, 38% on Te", "0.44: down, empty, 66% on Mo, 31% on Te", "0.83: down, empty, 68% on Mo, 26% on Te", "0.92: down, empty, 60% on Mo, 30% on Te, 7% on Y", "1.45: down, empty, 75% on Mo, 23% on Te"]}, "charge_correction_eV": 0.61, "nearest_atoms": ["Y 0.00 -1.03 0.17", "O 0.00 1.03 0.78", "Mo -1.59 1.85 -0.18", "Mo 1.59 1.85 -0.18", "Te -1.88 -2.45 -1.75", "Te 1.88 -2.45 -1.75", "Te 1.95 -2.48 1.89", "Te -1.95 -2.48 1.89", "Te 0.00 0.87 -2.22", "Te -1.70 3.73 1.72", "Te 1.70 3.73 1.72", "Te 3.33 0.72 1.67", "Te -3.33 0.72 1.67", "Mo -3.64 -1.40 0.01", "Mo 3.64 -1.40 0.01", "Mo -1.90 -4.50 0.05", "Mo 1.91 -4.51 0.05", "Mo 0.00 4.76 -0.12"], "next_states_found": [{"higher_by_eV": {"HSE06": 0.0}, "net_spin_μB": 0, "structure": "One Y lies 0.19 Å along the normal and 0.31 Å sideways from a site of Mo, with 1 O at 2.16 Å, 5 Te at 2.98 (×2), 3.03 (×2) and 3.05 Å and 6 Mo at 3.31 (×2), 3.66 (×2) and 3.96 (×2) Å. One O lies 0.92 Å inwards and 0.35 Å sideways from a site of Te, with 2 Mo at 2.03 Å and 1 Y at 2.16 Å. The two sites are 2.70 Å apart. The Y and the O are 2.15 Å apart. Its moments are opposed (a broken-symmetry state), so this isn't a true gap between multiplets."}, {"higher_by_eV": {"HSE06": 0.31}, "net_spin_μB": 0, "structure": "One Y lies 0.26 Å along the normal and 0.36 Å sideways from a site of Mo, with 1 O at 2.16 Å, 5 Te at 2.96 (×2), 3.04 (×2) and 3.11 Å and 6 Mo at 3.36 (×2), 3.63 (×2) and 3.90 (×2) Å. One O lies 0.94 Å inwards and 0.43 Å sideways from a site of Te, with 2 Mo at 2.03 Å and 1 Y at 2.16 Å. The two sites are 2.71 Å apart. The Y and the O are 2.15 Å apart."}]}, {"charge": 0, "method": "HSE06", "net_spin_μB": 1, "structure": "One Y lies 0.17 Å along the normal and 0.33 Å sideways from a site of Mo, with 1 O at 2.16 Å, 5 Te at 2.98 (×2), 3.02 (×2) and 3.06 Å and 6 Mo at 3.32 (×2), 3.64 (×2) and 3.91 (×2) Å. One O lies 0.93 Å inwards and 0.36 Å sideways from a site of Te, with 2 Mo at 2.03 Å and 1 Y at 2.16 Å. The two sites are 2.71 Å apart. The Y and the O are 2.16 Å apart.", "largest_moments_μB": ["Mo 0.62", "Mo 0.62", "Mo -0.56", "Mo -0.56", "Mo 0.47", "Mo 0.47", "Mo 0.11"], "Bader_charges_e": ["Y +1.79", "O -1.21"], "one_electron_levels_in_the_gap_eV": {"HSE06": ["0.90: up, empty, 66% on Mo, 28% on Te", "1.09: up, empty, 69% on Mo, 30% on Te", "1.48: up, empty, 57% on Mo, 39% on Te", "0.89: down, empty, 68% on Mo, 26% on Te, 5% on Y", "0.93: down, empty, 60% on Mo, 30% on Te, 7% on Y", "1.40: down, empty, 74% on Mo, 24% on Te"], "r²SCAN+rVV10 with spin–orbit coupling": ["0.35: empty", "0.41 (×2): empty", "0.72: empty", "0.94: empty"]}, "nearest_atoms": ["Y 0.00 -1.03 0.12", "O 0.00 1.03 0.76", "Mo 1.58 1.87 -0.19", "Mo -1.58 1.87 -0.19", "Te 1.86 -2.45 -1.79", "Te -1.86 -2.45 -1.79", "Te 1.92 -2.46 1.89", "Te -1.92 -2.46 1.89", "Te 0.00 0.91 -2.25", "Te 3.31 0.71 1.65", "Te -3.32 0.71 1.65", "Te -1.70 3.74 1.72", "Te 1.70 3.74 1.72", "Mo 3.62 -1.42 -0.01", "Mo -3.62 -1.42 -0.01", "Mo 1.84 -4.49 0.04", "Mo -1.84 -4.49 0.04", "Mo 0.00 4.77 -0.12"], "next_states_found": [{"higher_by_eV": {"HSE06": 0.01}, "net_spin_μB": 3, "structure": "One Y lies 0.18 Å along the normal and 0.33 Å sideways from a site of Mo, with 1 O at 2.16 Å, 5 Te at 2.98 (×2), 3.02 (×2) and 3.05 Å and 6 Mo at 3.32 (×2), 3.64 (×2) and 3.92 (×2) Å. One O lies 0.92 Å inwards and 0.37 Å sideways from a site of Te, with 2 Mo at 2.03 Å and 1 Y at 2.16 Å. The two sites are 2.71 Å apart. Of the host's atoms, these have drawn together: Mo–Mo from 3.51 to 3.16 Å. The Y and the O are 2.16 Å apart."}]}, {"charge": -1, "method": "HSE06", "net_spin_μB": 0, "structure": "One Y lies 0.12 Å along the normal and 0.30 Å sideways from a site of Mo, with 1 O at 2.17 Å, 5 Te at 2.98 (×2), 3.00 (×2) and 3.03 Å and 6 Mo at 3.28, 3.31, 3.61, 3.65, 3.87 and 3.90 Å. One O lies 0.94 Å inwards and 0.33 Å sideways from a site of Te, with 2 Mo at 2.00 and 2.03 Å and 1 Y at 2.17 Å. The two sites are 2.71 Å apart. Of the host's atoms, these have drawn together: Mo–Mo from 3.51 to 3.16 Å. The Y and the O are 2.18 Å apart.", "largest_moments_μB": ["Mo -0.66", "Mo 0.62", "Mo -0.61", "Mo 0.54", "Mo 0.48", "Mo -0.31", "Mo 0.11"], "Bader_charges_e": ["Y +1.78", "O -1.21"], "one_electron_levels_in_the_gap_eV": {"HSE06": ["0.20: up, filled, 66% on Mo, 29% on Te", "1.00: up, empty, 62% on Mo, 32% on Te, 5% on Y", "1.25: up, empty, 69% on Mo, 29% on Te", "0.09: down, filled, 70% on Mo, 26% on Te", "1.00: down, empty, 61% on Mo, 29% on Te, 6% on Y", "1.45: down, empty, 75% on Mo, 24% on Te"], "r²SCAN+rVV10 with spin–orbit coupling": ["0.06: filled", "0.11: filled", "0.50 (×2): empty", "0.88: empty"]}, "charge_correction_eV": 0.66, "nearest_atoms": ["Y 0.01 -1.03 0.06", "O -0.01 1.03 0.76", "Mo -1.56 1.87 -0.19", "Mo 1.60 1.83 -0.18", "Te 1.87 -2.43 -1.82", "Te -1.88 -2.43 -1.81", "Te 1.91 -2.42 1.87", "Te -1.91 -2.42 1.87", "Te 0.01 0.92 -2.26", "Te -3.31 0.73 1.64", "Te 3.34 0.74 1.67", "Te 1.71 3.75 1.69", "Te -1.70 3.76 1.71", "Mo 3.60 -1.36 -0.02", "Mo 1.85 -4.44 0.02", "Mo -3.62 -1.40 -0.01", "Mo -1.85 -4.46 0.03", "Mo -0.01 4.82 -0.11"], "next_states_found": [{"higher_by_eV": {"HSE06": 0.02}, "net_spin_μB": 2, "structure": "One Y lies 0.15 Å along the normal and 0.32 Å sideways from a site of Mo, with 1 O at 2.16 Å, 5 Te at 2.98 (×2), 3.01 (×2) and 3.03 Å and 6 Mo at 3.30 (×2), 3.61, 3.64 and 3.91 (×2) Å. One O lies 0.92 Å inwards and 0.35 Å sideways from a site of Te, with 2 Mo at 2.02 and 2.04 Å and 1 Y at 2.16 Å. The two sites are 2.71 Å apart. Of the host's atoms, these have drawn together: Mo–Mo from 3.51 to 3.16 Å. The Y and the O are 2.17 Å apart. Its moments are opposed (a broken-symmetry state), so this isn't a true gap between multiplets."}, {"higher_by_eV": {"HSE06": 0.16}, "net_spin_μB": 4, "structure": "One Y lies 0.18 Å along the normal and 0.32 Å sideways from a site of Mo, with 1 O at 2.18 Å, 5 Te at 2.98 (×2), 3.02 (×2) and 3.06 Å and 6 Mo at 3.34 (×2), 3.67 (×2) and 3.96 (×2) Å. One O lies 0.93 Å inwards and 0.37 Å sideways from a site of Te, with 2 Mo at 2.02 Å and 1 Y at 2.18 Å. The two sites are 2.71 Å apart. Of the host's atoms, these have drawn together: Mo–Mo from 3.51 to 3.13 Å. The Y and the O are 2.18 Å apart."}]}, {"charge": -2, "method": "HSE06", "net_spin_μB": 1, "structure": "One Y lies 0.10 Å along the normal and 0.30 Å sideways from a site of Mo, with 1 O at 2.17 Å, 5 Te at 2.98 (×2), 3.00 (×2) and 3.02 Å and 6 Mo at 3.29 (×2), 3.63 (×2) and 3.91 (×2) Å. One O lies 0.93 Å inwards and 0.32 Å sideways from a site of Te, with 2 Mo at 2.02 Å and 1 Y at 2.17 Å. The two sites are 2.71 Å apart. Of the host's atoms, these have drawn together: Mo–Mo from 3.51 to 3.16 Å. The Y and the O are 2.16 Å apart.", "largest_moments_μB": ["Mo -0.65", "Mo 0.60", "Mo -0.60", "Mo 0.59", "Mo 0.58", "Mo 0.54", "Mo -0.11"], "Bader_charges_e": ["Y +1.78", "O -1.21"], "one_electron_levels_in_the_gap_eV": {"HSE06": ["0.18: up, filled, 67% on Mo, 28% on Te", "0.29: up, filled, 59% on Mo, 34% on Te", "1.37: up, empty, 70% on Mo, 28% on Te", "0.18: down, filled, 67% on Mo, 27% on Te", "0.28: down, filled, 62% on Mo, 32% on Te", "1.15: down, empty, 63% on Mo, 31% on Te"], "r²SCAN+rVV10 with spin–orbit coupling": ["0.02: filled", "0.15 (×2): filled", "0.29 (×2): filled", "0.62: empty", "0.99: empty"]}, "charge_correction_eV": 2.64, "nearest_atoms": ["Y 0.00 -1.02 0.04", "O 0.00 1.02 0.76", "Mo -1.58 1.85 -0.19", "Mo 1.58 1.85 -0.19", "Te -1.87 -2.43 -1.83", "Te 1.88 -2.43 -1.83", "Te -1.89 -2.42 1.86", "Te 1.90 -2.41 1.87", "Te 0.00 0.91 -2.27", "Te -3.32 0.75 1.66", "Te 3.32 0.74 1.65", "Te -1.70 3.76 1.70", "Te 1.70 3.76 1.70", "Mo -3.61 -1.37 -0.02", "Mo 3.62 -1.37 -0.02", "Mo -1.89 -4.44 0.02", "Mo 1.89 -4.44 0.02", "Mo 0.00 4.83 -0.11"], "next_states_found": [{"higher_by_eV": {"HSE06": 0.17}, "net_spin_μB": 3, "structure": "One Y lies 0.12 Å along the normal and 0.32 Å sideways from a site of Mo, with 1 O at 2.17 Å, 5 Te at 2.99 (×2), 3.00 (×2) and 3.04 Å and 6 Mo at 3.30 (×2), 3.64, 3.67 and 3.98 (×2) Å. One O lies 0.94 Å inwards and 0.35 Å sideways from a site of Te, with 2 Mo at 2.01 Å and 1 Y at 2.17 Å. The two sites are 2.71 Å apart. Of the host's atoms, these have drawn together: Mo–Mo from 3.51 to 3.14 Å. The Y and the O are 2.17 Å apart. Its moments are opposed (a broken-symmetry state), so this isn't a true gap between multiplets."}]}], "run_times": ["r²SCAN+rVV10 single point in our DFT code (36 atoms): 14 s on 4 vCPUs (AMD EPYC).", "r²SCAN+rVV10 rough relaxations of the search, up to eight in turn, in our DFT code, 16 runs (36 atoms): 70 to 1,882 s each on 4 vCPUs (AMD EPYC 9755).", "relaxations with a learned potential, and not DFT (36 atoms): 4 s on one shared H100.", "r²SCAN+rVV10 single point in our DFT code, 6 runs (108 atoms): 46 to 433 s each on 16 vCPUs (AMD EPYC, AMD EPYC 9755, Intel Xeon 6975P-C).", "r²SCAN+rVV10 relaxation in our DFT code, 11 runs (108 atoms): 345 to 599 s each on 16 vCPUs (AMD EPYC 9755, Intel Xeon 6975P-C).", "HSE06 single point in our DFT code (108 atoms): 408 s on 16 vCPUs (AMD EPYC).", "HSE06 relaxation in our DFT code, 14 runs (108 atoms): 22 to 51 s each on one H100.", "HSE06 search for a lower electronic state in our DFT code, 5 runs (108 atoms): 82 to 117 s each on one H100.", "screened hybrid single point in our DFT code (108 atoms): 43 s on one H200.", "screened hybrid single point with a search for a lower electronic state in our DFT code, 5 runs (108 atoms): 203 to 241 s each on one H100.", "rev-vdW-DF2 single point in our DFT code (108 atoms): 52 s on 16 vCPUs (AMD EPYC).", "rev-vdW-DF2 relaxation with a search for a lower electronic state in our DFT code, 5 runs (108 atoms): 479 to 911 s each on 16 vCPUs (AMD EPYC 9755, Intel Xeon 6975P-C).", "r²SCAN+rVV10 search for a lower electronic state in our DFT code, 4 runs (108 atoms): 1,142 to 1,329 s each on 16 vCPUs (AMD EPYC 9755, Intel Xeon 6975P-C).", "r²SCAN+rVV10 spin–orbit single point in our DFT code (108 atoms): 17 s on one H100.", "r²SCAN+rVV10 spin–orbit single point with a search for a lower electronic state in our DFT code, 4 runs (108 atoms): 71 to 145 s each on one H100."]}